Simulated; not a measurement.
{"formula": "HfO2", "space_group": "P2_1/c", "property": "point defect", "of": {"defect": "interstitial C"}, "method": {"name": "r²SCAN supercell at one k-point, searched from several starting structures in PBEsol, relaxed in VASP, given its energies by single points in our DFT code, corrected for its size, and set against HSE06's band edges, with VASP's changes of energy in a larger supercell of 144 atoms", "program": "VASP 6.6.1 for the supercells' structures, with our DFT code for their energies, our DFT code for the band edges and the permittivity, and pydefect 0.10.1 for the correction", "known_error": "This sort of defect wasn't checked systematically, but donors' levels deeper than 0.1 eV were 0.4 eV from measured ones on average, and anion vacancies' 0.6 eV; formation energies were 0.5 eV off for Schottky and Frenkel pairs, nearly all in halides, and a like calculation of neutral oxygen vacancies was 0.8 eV off; those tests had no larger supercell. All those tests but the oxygen vacancies' had VASP's energies for the supercells, and not our DFT code's. The cells weren't relaxed again in our DFT code, which would usually change the energies only slightly. A capture's relaxation and emission peak are more sensitive to that."}, "notes": ["Charges from +4 to 0 were calculated, in a supercell of 72 atoms whose images lie 9.5 Å apart. There, at one mean-value k-point, away from Γ, VASP relaxed 32 defect structures with PBEsol, and then, with r²SCAN, the best at each charge that the defect held. A relaxation stops, often at its first step in the second functional, once it is predicted to gain under 4 meV more in the first or 8 meV in the second, and that gain is counted. One that runs out of steps may have up to 50 meV left. The size correction (after Kumagai and Oba) uses a static permittivity of 15 to 20 by axis.", "The remaining notes are on the crystal's structure and ground state.", "The gap in r²SCAN is typically 20 to 30% too narrow, by our tests."], "caution": "Some of these results are doubtful; see the notes after them.", "structure": {"cell": {"a": 5.115, "b": 5.181, "c": 5.296, "beta": 99.48}, "sites": [["Hf", "4e", 0.2238, 0.0419, 0.2918], ["O", "4e", 0.0519, 0.7424, 0.5216], ["O", "4e", 0.4302, 0.1667, 0.6556]], "relaxed_in": "r²SCAN", "starting_structure": "a measured one from the Crystallography Open Database"}, "values": {"host_band_gap_eV": 5.69, "stable_charges": [4, 2, 1, 0], "further_charges_may_be_stable": true, "transition_levels": [{"charges": "+4/+2", "above_valence_band_eV": 2.12, "below_conduction_band_eV": 3.57}, {"charges": "+2/+1", "above_valence_band_eV": 3.41, "below_conduction_band_eV": 2.28}, {"charges": "+1/0", "above_valence_band_eV": 3.61, "below_conduction_band_eV": 2.08}], "formation_energy_with_fermi_level_at_valence_band_top_eV": {"+4": -5.18, "+3": -2.3, "+2": -0.95, "+1": 2.46, "0": 6.07}, "formation_energy_with_fermi_level_in_mid_gap_eV": 4.74, "growth_for_these_energies": {"favours_the_defect": "most", "chemical_potentials_from_elements_at_0_K_eV": {"C": 0.0}, "in_equilibrium_with": ["elemental C"]}, "unpaired_electrons": {"+4": 0, "+2": 0, "+1": 1, "0": 0}, "capture_of_a_carrier": {"charge_before": 1, "captures": "hole", "zero_phonon_line_eV": 3.41, "relaxation_energy_eV": 1.52, "mean_phonon_energy_meV": null, "huang_rhys_factor": null, "classical_barrier_to_nonradiative_capture_eV": null, "emission_peak_if_radiative_eV": 1.89, "emission_width_at_300_K_eV": 0.84}}, "ground_state": {"method": "r²SCAN", "program": "our DFT code", "energy_above_hull_meV_per_atom": 0, "magnetic_order": "none"}, "notes_on_the_results": {"notes": ["Aligned by the mean electrostatic potential, HSE06's valence-band top lies 0.69 eV below r²SCAN's, and its conduction-band bottom 0.45 eV above r²SCAN's, whose gap is 4.55 eV with the supercell's settings. These values leave out spin–orbit coupling, which hardly changes the ground state's gap. Unless it is said below, a deep level stays put while those edges move, so its depth changes by that edge's shift.", "The formation energies and levels are from single points in our DFT code with r²SCAN, at the same k-point, on the structures that VASP relaxed: the perfect cell's and the defect's at charges of +4, +3, +2, +1 and 0. The elements' energies are our DFT code's too, as the chemical potentials are. The structures, the spins, the orbitals that decide which states count, the changes in the larger supercell and the relaxation that follows a capture are VASP's. So are r²SCAN's own gap and band edges above, and the energy by which the perfect crystal traps a carrier, which therefore compares only roughly with the energies here.", "With r²SCAN, VASP also relaxed the states that are stable or nearly so in a larger supercell, of 144 atoms whose images lie 12.4 Å apart, and corrected them likewise. That changed their energies by +0.24 eV at +4, +0.13 eV at +3, +0.08 eV at +2, +0.05 eV at +1 and +0.02 eV at 0. The results include those changes, while the structures, the relaxation that follows a capture and any other state's energy are the first cell's. Counting from the valence-band top, the first cell alone gave (+4/+2) at 2.20 eV; (+2/+1) at 3.44 eV; (+1/0) at 3.63 eV.", "The level (+4/+2) takes more than one electron at once (negative U), and there the charge +3 lies 0.76 eV higher.", "At a charge of +2, it has 2 O at 1.31 to 1.34 Å. At a charge of +1, with one unpaired electron and 52% of the atoms' spin on one C, it has 2 O at 1.42 Å. At a charge of +4, it has 3 O at 1.28 to 1.33 Å, and 2 O atoms have moved 0.8 to 0.9 Å towards it. At a charge of 0, it has 2 O at 1.47 to 1.60 Å.", "At a charge of +1 the defect can capture a hole from the valence-band top, which frees 3.41 eV. The atoms then move, and give 1.52 eV to phonons, so the emission peaks at 1.89 eV. Of that relaxation, 0.34 eV is the correction for the cell's size, mostly for the ions' polarisation beyond it. The motion and its forces are only those within the cell. By the forces that set off that motion, the phonons' mean energy is 76 meV, and so the Huang–Rhys factor is 20. That makes the band 0.80 eV wide at half its height in the cold, and 0.84 eV at 300 K. The two states' parabolas cross 0.59 eV up, which is the classical barrier to capture without light. Any error in HSE06's gap passes into these energies. The atoms' path between the two charges isn't known, so the phonons' energy, the Huang–Rhys factor and the barrier can't be trusted. The hole is taken from its band's edge, though by this method it first traps itself in this crystal, by 0.40 eV, which would lower the zero-phonon line by as much. In our tests in GaN, this method's emission peaks were 0.15 to 0.9 eV too low.", "No run was made at a negative charge, since the search stops where PBEsol shows no level of the defect's own for more electrons, so such a state isn't ruled out.", "With the Fermi level less than 1.29 eV above the valence-band top its energy is below zero, so it would form until it had pushed the Fermi level back.", "The size correction reaches 2.0 eV in the first supercell, so the energy at a charge of +4 is less sure. The charge +1 is stable by only 0.10 eV, which is within this method's error, so it may not be stable at all. Each charge's spin was chosen at a k-point that splits degenerate levels, and in PBEsol unless another came close there, so a higher one may be the true one. Only its likeliest places were calculated, so a lower one may have been missed. Only the nearest neighbours are listed, so longer bonds may be left out. HSE06 often makes so wide a gap too narrow, by a few tenths of an eV or, in the widest, by over 2 eV, so levels may lie further from one edge or both than is given, and one just inside the true gap may be missed. The edges' error also passes into the formation energies of charged states, and of those with a shallow or localised carrier.", "The functionals r²SCAN, HSE06 and DD-RSH-CAM agree that this defect can turn positive (a donor level), and that it is stable at a charge of +4, +2, +1 and 0. A level counts here however deep it is, and needn't dope the crystal. Further charges may be stable in each. Of the levels that can be compared, (+4/+2) differs most: r²SCAN, HSE06 and DD-RSH-CAM put it 37%, 37% and 42% of the way up their gaps, and differ by 5% of the gap. These results aren't independent: each hybrid starts from r²SCAN's structures and spins and tries no other charge, and r²SCAN takes HSE06's band edges. The programs differ too, since r²SCAN's energies are our DFT code's and a hybrid's are VASP's, which can account for part of any disagreement. In r²SCAN, the two programs put this defect's levels up to 0.15 eV apart, or 2.7% of the gap."]}, "run_times": {"this_property": ["Our DFT code, r²SCAN single point, 7 runs: from 15 s (12 atoms, 72 k-points) to 2.4 min (73 atoms, 1 k-point, spin-polarised, charged cell) on 4 vCPUs (Intel Xeon), summing to 8.2 min.", "Our DFT code, HSE06 single point with band energies (12 atoms, 40 k-points, bands at 5 k-points): 63 s on 16 vCPUs (Intel Xeon).", "Our DFT code, r²SCAN single point with band energies (12 atoms, 126 k-points, bands at 4 k-points): 15 s on 4 vCPUs (Intel Xeon).", "Our DFT code, r²SCAN DFPT Γ-point phonons, permittivity and Born charges with their ground state (12 atoms, 72 k-points, further k-points of its own for the field's response): 29 s on 16 vCPUs (Intel Xeon).", "pydefect, finite-size charge corrections, 33 runs: 2 to 3 s each on 4 vCPUs, summing to 74 s.", "Its runs, timed or not, include those on the perfect crystal, and any on an element, but not those behind its hull of competing phases."]}}